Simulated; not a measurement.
{"formula": "Sc2HfRh", "space_group": "Cmcm", "property": "relaxed structure and formation energy", "method": {"name": "r²SCAN", "program": "dft", "known_error": "On alloys and other crystals with few anions or none in our tests, it missed measured formation enthalpies by 0.05 eV per atom and volumes by 1.5% on average. Its competing phases and elements may have used any of our builds. Put on one zero, their energies agreed within 0.13 meV per atom in nine of ten, but about one magnetic run in fifty ended in another state."}, "notes": ["A learned potential took the relaxation's first steps, and DFT finished it. No distortion of lower symmetry was looked for, except any that an order of spins or orbitals brings, so the crystal may be unstable against one.", "The values with spin–orbit coupling rest on a further run, with no atom moved. All the others leave it out.", "The hull is built from a list of measured and predicted phases of these elements, in the same method. Most of those were relaxed by a learned potential and then loosely by DFT, which in a few left the potential's cell as it was.", "In our tests the cohesive energies of 22 transition metals missed by 0.4 eV per atom on average, and a compound carries its elements' errors in proportion.", "The states at the Fermi level are averaged over about 0.1 eV.", "The formation energy is relative to hcp Sc (ferromagnetic in r²SCAN, unlike the real metal; the moments lower that metal by about 40 meV per Sc atom), hcp Hf and fcc Rh.", "Our list of phases has no other structure of this formula, so none was compared."], "values": {"formation_energy_eV_per_atom": -0.479, "energy_above_hull_meV_per_atom": 73, "cohesive_energy_eV_per_atom": 5.44, "band_gap_eV": 0.0, "states_at_fermi_level_per_eV_per_atom": 0.88, "unenhanced_sommerfeld_coefficient_mJ_per_K2_per_mol_of_atoms": 2.08, "density_g_per_cm3": 7.42, "volume_Å3_per_atom": 20.78, "magnetic_order": "none", "formation_energy_with_spin_orbit_eV_per_atom": -0.481, "band_gap_with_spin_orbit_eV": 0.0, "states_at_fermi_level_with_spin_orbit_per_eV_per_atom": 0.89, "dimensions_of_bonding": 3, "is_polar": false, "nearest_neighbours_Å": {"Hf–Rh": 2.65, "Sc–Rh": 2.7}, "neighbours": {"Sc": "3 Rh (2 at 2.70 and 1 at 3.08 Å, the nearest two 77° apart), 6 Sc at 3.17 to 3.35 Å and 4 Hf (2 at 3.22 and 2 at 3.34 Å)", "Hf": "2 Rh at 2.65 Å (79° apart), 8 Sc (4 at 3.22 and 4 at 3.34 Å) and 2 Hf at 3.35 Å", "Rh": "2 Hf at 2.65 Å and 6 Sc (4 at 2.70 and 2 at 3.08 Å)"}, "shortest_distances_of_other_pairs_Å": {"Rh–Rh": 3.35}, "lowest_mixture_of_other_formulas": [{"formula": "Sc11Rh4", "space_group": "Fm-3m", "share_of_atoms": 0.536, "formation_energy_eV_per_atom": -0.601, "structure_is_by_analogy": true}, {"formula": "Hf", "share_of_atoms": 0.25}, {"formula": "ScRh", "space_group": "Pm-3m", "share_of_atoms": 0.214, "formation_energy_eV_per_atom": -1.075, "structure_is_from": "the Materials Project"}], "energy_above_that_mixture_meV_per_atom": 73}, "structure": {"cell": {"a": 3.353, "b": 11.159, "c": 8.887}, "sites": [["Sc", "8f", 0, 0.1325, 0.0646], ["Hf", "4c", 0, 0.4346, 0.25], ["Rh", "4c", 0, 0.7509, 0.25]], "relaxed_in": "r²SCAN", "before_relaxation": {"source": "a calculated one from the Alexandria database", "space_group": "Cmcm", "cell": {"a": 3.366, "b": 11.212, "c": 8.804}, "sites": [["Sc", "8f", 0, 0.1318, 0.0619], ["Hf", "4c", 0, 0.4367, 0.25], ["Rh", "4c", 0, 0.7504, 0.25]]}}, "notes_on_the_results": {"notes": ["No lower state came from starting with parallel or opposed spins."]}, "run_times": {"relaxation_and_ground_state": ["The learned potential PET-MAD, first guess at the structure, which DFT may not use (8 atoms): 11 s on 4 vCPUs (AMD EPYC).", "r²SCAN single point, 16 runs (8 atoms): from 14 s (192 k-points, light settings) to 46 s (192 k-points, spin-polarised, light settings) on 4 vCPUs (AMD EPYC), summing to 7.0 min.", "r²SCAN single point, 2 runs (16 atoms, 96 k-points, spin-polarised, light settings): 24 to 25 s each on 16 vCPUs (AMD EPYC).", "r²SCAN relaxation (8 atoms, 288 k-points, 7 steps): 14 s on 16 vCPUs (AMD EPYC).", "r²SCAN single point with band energies (8 atoms, 288 k-points, bands at 238 k-points): 13 s on 16 vCPUs (AMD EPYC).", "r²SCAN single point with density of states (8 atoms, 108 k-points, 864-point k-mesh for the density of states): 23 s on 4 vCPUs (AMD EPYC).", "r²SCAN+SOC single point with density of states (8 atoms, 108 k-points, 864-point k-mesh for the density of states): 17 s on 16 vCPUs (AMD EPYC).", "Together these used 55 vCPU-minutes."]}}